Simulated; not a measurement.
{"title": "Zn(CH₃)₂(g) + H* → ZnCH₃* + CH₄(g), at a surface P atom on H-covered In₀.₅Ga₀.₅P(001)-2×2", "sort": "exchange with a surface group", "process": "epitaxy on In₀.₅Ga₀.₅P from the vapour, or its doping, pretreatment or contamination", "equation": "Zn(CH₃)₂(g) + H* → ZnCH₃* + CH₄(g)", "surface": "H-covered In₀.₅Ga₀.₅P(001)-2×2: rows of P dimers. One atom of each dimer bears H. The site is a surface P atom. In the equation, * marks a group on the surface.", "molecules": ["dimethylzinc"], "series": [{"series": "exchange with a surface group, as the crystal changes (reaction: Zn(CH₃)₂(g) + H* → ZnCH₃* + CH₄(g); face: (001)-2×2; cover of the other sites: H; at a surface P atom)", "what_changes": "the crystal", "here": "In₀.₅Ga₀.₅P"}, {"series": "exchange with a surface group, as the reaction changes (crystal: In₀.₅Ga₀.₅P; face: (001)-2×2; cover of the other sites: H; at a surface P atom)", "what_changes": "the reaction", "here": "Zn(CH₃)₂(g) + H* → ZnCH₃* + CH₄(g)"}], "method": {"slab": "The slab has 7 atomic layers, and was built at the weighted mean of the r²SCAN+rVV10 lattice constants of GaP and InP. Its atoms are in one fixed random arrangement, apart from the site's, and other arrangements would give other values. Its lowest two layers are held, as is the underside's ending of H on three dangling bonds in four. The top's reconstruction and cover were chosen, and weren't tested against others. For this record DFT relaxed all but the 28 held atoms of the slab's 72 (Ga₁₂In₁₂P₃₂H₁₆), in a periodic cell of 11.32 by 11.32 Å at 90° (1.28 nm²) that is 27.5 Å high.", "dft": "Plane-wave PAW DFT in our DFT code, with a cutoff of 510 eV (around which the plane waves fade out), a 2×2 mesh of k-points shifted from Γ by 0.5 and 0.5 of a step, Gaussian smearing of 0.02 eV and a dipole correction. Each gas is one molecule in a box, at the same cutoff. Structures were converged on r²SCAN+rVV10's own forces, to 0.03 eV/Å unless a doubt says otherwise, by our optimiser, in which a learned potential only chooses the next point. Each energy is then a single point with a search for lower electronic states, magnetic ones included. The values in HSE06-D3(BJ), rev-vdW-DF2, RPBE and ωB97M-V are such single points on r²SCAN+rVV10's structures, and not those methods' own minima or saddles. RPBE has no dispersion term, so can put a state that dispersion binds, as it does a large adsorbed molecule, far too high.", "search": "Paths were searched with the potential PET-MAD (PET-MAD-S 1.6, learned from r²SCAN without spin), with D3(BJ) added. From 1 choice of reacting atoms it relaxed 133 poses with the bonds half made, tried to climb from 22 of them to saddles, and drove the bonds from 10 other starts, and found 15 paths, repeats included. 4 of the lowest paths were then tried in DFT. The record gives one that runs downhill from the gas if there is one, and otherwise the lowest, preferring those without side reactions. Each saddle has a negative curvature in DFT, and was followed down on both sides. A lower path, or another reaction altogether, may exist. Any barrier between the gas and the path's start wasn't searched for in DFT.", "zero_point_terms": "They are harmonic, from the vibrations of 14 atoms at and around the reacting bonds, with all the others held. Each is for r²SCAN+rVV10's own states, and needn't suit a method whose value is between others.", "warnings": "The optimiser's points go through the program's interface for dynamics, which can warn of a trajectory's energy whenever the search jumps to an unrelated structure. A real change of electronic state at a given structure shows against its single point, and is then listed as a doubt."}, "known_errors": ["This sort of step hasn't been checked against measurements. Where 17 of our saddles' energies from the gas were set against experiments, mostly for small molecules on silicon and metals, r²SCAN+rVV10 was off by 0.38 eV on average (70% of their mean size), and too low in 16. On the same structures the error was 0.30 eV (55%) in rev-vdW-DF2, 0.28 eV (51%) in RPBE.", "In 94 random steps of this kind, a second search with two to four times the tries found a path more than 0.1 eV lower, or one with no barrier, in 6, where barriers averaged 1.0 eV. Six slower ones hadn't ended, and neither search can find a mechanism that wasn't among its routes.", "On our structures, mostly of non-metals, VASP's single points repeated 133 of r²SCAN+rVV10's barriers to 0.008 eV on average (1% of their mean size), and 159 reaction energies to 0.012 eV (1%). A finer k-mesh moved such values by under 0.01 eV on average (under 1%), and by 0.17 eV at most.", "Energies are electronic ones, extrapolated to no smearing, with no zero-point, thermal or entropy terms and no spin–orbit coupling. They hold for this slab and coverage, and the slab's size wasn't varied for this case."], "reacting_bonds": {"site_and_mechanism": "the molecule's C atom bonds to the surface group's H atom, and the rest of the molecule stays on the surface", "bonds_to_form": ["C74–H71"], "bonds_to_break": ["Zn73–C74", "P4–H71"], "pairs_that_the_search_drew_together": ["Zn73–P4"]}, "outcome": "One saddle was found on the path.", "values": [{"quantity": "barrier", "definition": "The energy of the saddle less that of the adsorbed complex. The path itself starts 0.08 eV above the latter, and no barrier between those two was calculated.", "eV": {"r²SCAN+rVV10": 0.91, "HSE06-D3(BJ)": 0.96, "rev-vdW-DF2": 0.93, "RPBE": 0.93, "ωB97M-V": 1.26}, "agreement": "The slab's 4 methods with dispersion span 0.35 eV, or 38% of r²SCAN+rVV10's value.", "zero_point_term_to_add_eV": {"r²SCAN+rVV10": -0.08}}, {"quantity": "saddle's energy from the gas", "definition": "The energy of the saddle less that of the reactants apart. It's negative where the saddle lies below the gas's level.", "eV": {"r²SCAN+rVV10": 0.29, "HSE06-D3(BJ)": 0.25, "rev-vdW-DF2": 0.48, "RPBE": 1.22, "ωB97M-V": 0.66}, "agreement": "The slab's 4 methods with dispersion agree on the sign, and span 0.41 eV, or 141% of r²SCAN+rVV10's value. RPBE, without dispersion, has the same sign as r²SCAN+rVV10.", "zero_point_term_to_add_eV": {"r²SCAN+rVV10": -0.05}}, {"quantity": "reverse barrier", "definition": "The energy of the saddle less that of the path's end.", "eV": {"r²SCAN+rVV10": 1.62, "HSE06-D3(BJ)": 1.69, "rev-vdW-DF2": 1.65, "RPBE": 1.93, "ωB97M-V": 1.86}, "agreement": "The slab's 4 methods with dispersion span 0.24 eV, or 15% of r²SCAN+rVV10's value.", "zero_point_term_to_add_eV": {"r²SCAN+rVV10": -0.14}}, {"quantity": "largest rise", "definition": "Each method's own largest rise from one state to a later one, between the reactants and the products, among the states that it calculated. In r²SCAN+rVV10 it's from the adsorbed complex to the saddle.", "eV": {"r²SCAN+rVV10": 0.91, "HSE06-D3(BJ)": 0.96, "rev-vdW-DF2": 0.93, "RPBE": 1.22, "ωB97M-V": 1.26}, "agreement": "The slab's 4 methods with dispersion span 0.35 eV, or 38% of r²SCAN+rVV10's value.", "zero_point_term_to_add_eV": {"r²SCAN+rVV10": -0.08}}, {"quantity": "adsorption energy", "definition": "The energy of the adsorbed complex less that of the reactants apart. It's negative where the gas binds, before it reacts. Only places near the reacting sites were searched.", "eV": {"r²SCAN+rVV10": -0.62, "HSE06-D3(BJ)": -0.71, "rev-vdW-DF2": -0.45, "RPBE": 0.29, "ωB97M-V": -0.6}, "agreement": "The slab's 4 methods with dispersion agree on the sign, and span 0.26 eV, or 42% of r²SCAN+rVV10's value. RPBE, without dispersion, has the opposite sign to r²SCAN+rVV10.", "zero_point_term_to_add_eV": {"r²SCAN+rVV10": 0.03}}, {"quantity": "reaction energy", "definition": "The energy of the products apart less that of the reactants apart. It's negative where the step releases energy. The surface after was relaxed from this path's end, and may not be in its lowest form.", "eV": {"r²SCAN+rVV10": -1.21, "HSE06-D3(BJ)": -1.29, "rev-vdW-DF2": -1.11, "RPBE": -0.94, "ωB97M-V": -1.12}, "agreement": "The slab's 4 methods with dispersion agree on the sign, and span 0.18 eV, or 15% of r²SCAN+rVV10's value. RPBE, without dispersion, has the same sign as r²SCAN+rVV10.", "zero_point_term_to_add_eV": {"r²SCAN+rVV10": 0.06}}, {"quantity": "reaction energy before anything leaves", "definition": "The energy of the path's end less that of the reactants apart.", "eV": {"r²SCAN+rVV10": -1.34, "HSE06-D3(BJ)": -1.43, "rev-vdW-DF2": -1.17, "RPBE": -0.71, "ωB97M-V": -1.21}, "agreement": "The slab's 4 methods with dispersion agree on the sign, and span 0.26 eV, or 19% of r²SCAN+rVV10's value. RPBE, without dispersion, has the same sign as r²SCAN+rVV10.", "zero_point_term_to_add_eV": {"r²SCAN+rVV10": 0.1}}, {"quantity": "desorption energy of what leaves", "definition": "The energy of the products apart less that of the path's end. It includes the surface's relaxation afterwards, and no barrier to it was searched for.", "eV": {"r²SCAN+rVV10": 0.12, "HSE06-D3(BJ)": 0.14, "rev-vdW-DF2": 0.06, "RPBE": -0.23, "ωB97M-V": 0.08}, "agreement": "The slab's 4 methods with dispersion agree on the sign, and span 0.08 eV, or 67% of r²SCAN+rVV10's value. RPBE, without dispersion, has the opposite sign to r²SCAN+rVV10.", "zero_point_term_to_add_eV": {"r²SCAN+rVV10": -0.04}}], "rate_constants": {"about": "log₁₀ of rates in s⁻¹ over one saddle at one site, by harmonic transition-state theory. Each takes its method's energies, and r²SCAN+rVV10's quantum vibrations of the atoms that the zero-point terms cover, with those under 50 cm⁻¹ raised to that. The spread is that of the methods with dispersion. It isn't the whole error, since tunnelling, other paths, anharmonic motion and the other atoms' entropy are left out. None is given where a barrier is too low for the theory, or from a molecule that the method binds by under 3kT. They haven't been checked against measurements, and aren't rates of growth or etching.", "tables": [{"of": "From the gas over the saddle. It's for a free site and an ideal gas at 1 Torr, and holds while adsorbed molecules mostly desorb again. None is given where they would mostly fill the site.", "rates": [{"celsius": 400, "log10_per_second": {"r²SCAN+rVV10": -0.3, "HSE06-D3(BJ)": 0.0, "rev-vdW-DF2": -1.7, "RPBE": -7.3, "ωB97M-V": -3.1}, "spread_in_decades": 3.1}, {"celsius": 550, "log10_per_second": {"r²SCAN+rVV10": 0.2, "HSE06-D3(BJ)": 0.4, "rev-vdW-DF2": -1.0, "RPBE": -5.5, "ωB97M-V": -2.1}, "spread_in_decades": 2.5}, {"celsius": 700, "log10_per_second": {"r²SCAN+rVV10": 0.6, "HSE06-D3(BJ)": 0.7, "rev-vdW-DF2": -0.4, "RPBE": -4.3, "ωB97M-V": -1.4}, "spread_in_decades": 2.1}]}, {"of": "From the adsorbed complex over the saddle. The molecule can desorb instead, so this doesn't rank gases by how readily they react.", "rates": [{"celsius": 400, "log10_per_second": {"r²SCAN+rVV10": 6.5, "HSE06-D3(BJ)": 6.1, "rev-vdW-DF2": 6.4, "RPBE": null, "ωB97M-V": 3.8}, "spread_in_decades": 2.7}, {"celsius": 550, "log10_per_second": {"r²SCAN+rVV10": 7.7, "HSE06-D3(BJ)": 7.3, "rev-vdW-DF2": 7.6, "RPBE": null, "ωB97M-V": 5.5}, "spread_in_decades": 2.2}, {"celsius": 700, "log10_per_second": {"r²SCAN+rVV10": 8.5, "HSE06-D3(BJ)": 8.2, "rev-vdW-DF2": 8.4, "RPBE": null, "ωB97M-V": 6.6}, "spread_in_decades": 1.9}]}]}, "states": {"about": "All of these are r²SCAN+rVV10's, unless a key names another method. An atom's number is its place in the cell, and a bonded neighbour is any atom within about 1.3 times the sum of the covalent radii, which at a saddle can be a mere contact. Energies count from the surface before the step, with any arriving gas far away. An imaginary wavenumber is from DFT's curvature along a direction that the optimiser's model gave, so its size is a lower limit. Stiff vibrations are the harmonic ones above 1300 cm⁻¹, of the atoms around the reacting bonds alone. Bader's charges are left out where their basins were doubtful, and on a slab with covalent bonds between like atoms, where their signs can mislead. Löwdin's are on another scale, and are too positive by the electrons that their orbitals miss, as their mean shows. A slab's gap and edges are those of the whole thin slab at its k-points, surface states and underside included, so they aren't the material's own. Those points omit Γ, so they can overstate even the slab's gap, and serve only to compare states. Where a molecule has no bound empty level, its LUMO is a state of its box. The dipole is the whole cell's, and is positive where its positive end is on top.", "in_order": [{"state": "the surface before the step", "is": "a minimum", "lengths_Å": {"P4–H71": 1.41}, "stiff_vibrations_per_cm": [2398], "bonded_neighbours_Å": {"P4": "H71 1.41, P5 2.23, Ga12 2.43, In14 2.59", "H71": "P4 1.41"}, "loewdin_charges_e": {"P4": 0.12, "H71": 0.06, "mean of all atoms": 0.03}, "gap_eV": {"r²SCAN+rVV10": 1.76, "HSE06-D3(BJ)": 2.25}, "band_edges_from_the_vacuum_eV": {"r²SCAN+rVV10": {"highest_filled": -5.1, "lowest_empty": -3.34}, "HSE06-D3(BJ)": {"highest_filled": -5.35, "lowest_empty": -3.1}}, "dipole_e_Å": -0.21}, {"state": "the arriving gas", "is": "a molecule of ZnC₂H₆", "lengths_Å": {"Zn73–C74": 1.91}, "bonded_neighbours_Å": {"Zn73": "C78 1.91, C74 1.91", "C74": "H77 1.09, H75 1.09, H76 1.09, Zn73 1.91"}, "loewdin_charges_e": {"Zn73": 1.16, "C74": -1.02, "mean of all atoms": 0.04}, "homo_lumo_gap_eV": {"r²SCAN+rVV10": 5.88, "HSE06-D3(BJ)": 6.15}}, {"state": "the adsorbed complex", "is": "a minimum off the path, the lowest that was found with the gas whole, which may lie at another site", "energy_eV": -0.62, "lengths_Å": {"Zn73–C74": 1.93, "Zn73–P5": 2.69, "Zn73–Ga13": 3.63}, "bonded_neighbours_Å": {"P5": "P4 2.22, Ga13 2.38, Ga16 2.39, Zn73 2.69", "Ga13": "P19 2.36, P5 2.38, P21 2.41, P3 2.43", "Zn73": "C74 1.93, C78 1.96, P5 2.69", "C74": "H75 1.09, H77 1.09, H76 1.09, Zn73 1.93"}, "loewdin_charges_e": {"P5": -0.22, "Ga13": 0.1, "Zn73": 1.21, "C74": -1.0, "mean of all atoms": 0.03}, "gap_eV": {"r²SCAN+rVV10": 1.77, "HSE06-D3(BJ)": 2.27}, "dipole_e_Å": -0.35, "other_bonds_since_the_reactants": "P5–Zn73 formed"}, {"state": "the path's start", "is": "a minimum", "energy_eV": -0.54, "lengths_Å": {"C74–H71": 3.1, "Zn73–C74": 1.94, "P4–H71": 1.42, "Zn73–P4": 3.67}, "other_bonds_since_the_reactants": "P1–Zn73 formed"}, {"state": "the saddle", "is": "a saddle", "energy_eV": 0.29, "lengths_Å": {"C74–H71": 1.53, "Zn73–C74": 2.08, "P4–H71": 1.72, "Zn73–P4": 3.13}, "angles_deg": {"Zn73–C74–H71": 61, "P4–H71–C74": 162}, "imaginary_wavenumber_per_cm": 1103, "bonded_neighbours_Å": {"P4": "H71 1.72, P5 2.25, Ga12 2.40, In14 2.58", "H71": "P4 1.72, Zn73 1.90", "Zn73": "H71 1.90, C78 1.94, C74 2.08, P1 2.39", "C74": "H75 1.09, H77 1.09, H76 1.10, Zn73 2.08"}, "loewdin_charges_e": {"P4": -0.09, "H71": 0.09, "Zn73": 1.31, "C74": -0.88, "mean of all atoms": 0.03}, "gap_eV": {"r²SCAN+rVV10": 1.75, "HSE06-D3(BJ)": 2.25}, "dipole_e_Å": -0.07, "other_bonds_since_the_reactants": "P1–Zn73 formed"}, {"state": "the path's end", "is": "a minimum", "energy_eV": -1.34, "lengths_Å": {"C74–H71": 1.09, "Zn73–C74": 3.06, "P4–H71": 3.4, "Zn73–P4": 2.3}, "bonded_neighbours_Å": {"P4": "P5 2.25, Zn73 2.30, Ga12 2.42, In14 2.58", "H71": "C74 1.09", "Zn73": "C78 1.93, P4 2.30, P1 2.78", "C74": "H77 1.09, H75 1.09, H76 1.09, H71 1.09"}, "loewdin_charges_e": {"P4": -0.33, "H71": 0.19, "Zn73": 1.19, "C74": -0.66, "mean of all atoms": 0.03}, "gap_eV": {"r²SCAN+rVV10": 1.73, "HSE06-D3(BJ)": 2.22}, "dipole_e_Å": -0.12, "other_bonds_since_the_reactants": "P1–Zn73 formed"}, {"state": "the surface after the step", "is": "a minimum", "lengths_Å": {"Zn73–P4": 2.25}, "stiff_vibrations_per_cm": [1445, 1447, 3035, 3118, 3123], "bonded_neighbours_Å": {"P4": "Zn73 2.25, P5 2.25, Ga12 2.41, In14 2.58", "Zn73": "C78 1.91, P4 2.25"}, "loewdin_charges_e": {"P4": -0.33, "Zn73": 1.16, "mean of all atoms": 0.03}, "gap_eV": {"r²SCAN+rVV10": 1.74, "HSE06-D3(BJ)": 2.23}, "band_edges_from_the_vacuum_eV": {"r²SCAN+rVV10": {"highest_filled": -5.0, "lowest_empty": -3.26}, "HSE06-D3(BJ)": {"highest_filled": -5.27, "lowest_empty": -3.04}}, "dipole_e_Å": -0.14}, {"state": "the leaving gas", "is": "a molecule of CH₄", "lengths_Å": {"C74–H71": 1.09}, "bonded_neighbours_Å": {"H71": "C74 1.09", "C74": "H76 1.09, H71 1.09, H75 1.09, H77 1.09"}, "loewdin_charges_e": {"H71": 0.21, "C74": -0.65, "mean of all atoms": 0.04}, "homo_lumo_gap_eV": {"r²SCAN+rVV10": 9.74, "HSE06-D3(BJ)": 10.18}}]}, "structures": {"about": "Positions in Å of the reacting groups and the atoms that hold them, with the vacuum along +z. The slab is periodic in its plane, so two bonded atoms may be printed a cell apart. The minima and saddles are r²SCAN+rVV10's.", "the path's start": "P1 3.83 2.19 15.46; P4 6.31 4.96 15.08; P5 4.80 6.58 15.27; Ga12 5.48 2.99 13.92; In14 8.47 5.96 14.07; H71 6.53 4.60 16.43; Zn73 5.33 2.54 17.66; C74 4.37 3.97 18.56; H75 4.19 4.81 17.89; H76 3.40 3.61 18.91; H77 4.91 4.35 19.43; C78 6.60 1.16 17.16; H79 7.59 1.29 17.62; H80 6.21 0.19 17.49; H81 6.75 1.10 16.08", "the saddle": "P1 3.82 2.21 15.37; P4 6.30 4.91 15.26; P5 4.80 6.58 15.26; Ga12 5.54 3.09 13.89; In14 8.39 5.90 14.14; H71 5.82 4.37 16.82; Zn73 5.44 2.53 17.10; C74 5.10 4.28 18.17; H75 4.40 5.06 17.88; H76 4.57 3.63 18.88; H77 5.94 4.72 18.71; C78 6.79 1.14 17.20; H79 7.73 1.51 17.61; H80 6.44 0.31 17.82; H81 6.99 0.74 16.20", "the path's end": "P1 3.92 2.22 15.43; P4 6.30 4.89 15.19; P5 4.80 6.56 15.28; Ga12 5.52 3.07 13.80; In14 8.42 5.92 14.14; H71 4.31 5.19 17.92; Zn73 6.05 3.31 16.84; C74 4.05 4.57 18.78; H75 3.22 5.04 19.30; H76 3.76 3.57 18.46; H77 4.90 4.50 19.46; C78 6.71 2.01 18.10; H79 7.36 2.47 18.84; H80 5.89 1.51 18.62; H81 7.29 1.25 17.57"}, "run_times": ["relaxations with the learned potential PET-MAD and D3(BJ) (72 atoms): 20 s on 8 vCPUs (AMD EPYC).", "search for the step's paths with the learned potential PET-MAD and D3(BJ) (81 atoms): 1,851 s on 16 vCPUs (Intel Xeon).", "r²SCAN+rVV10 relaxation in our DFT code, with the learned potential PET-MAD choosing the steps, 5 runs (72 to 81 atoms): 34 to 189 s each on 16 vCPUs (AMD EPYC, AMD EPYC 9755, Intel Xeon 6975P-C).", "r²SCAN+rVV10 single point in our DFT code, with a search for lower electronic states, 8 runs (72 to 81 atoms): 65 to 168 s each on 16 vCPUs (AMD EPYC, Intel Xeon).", "r²SCAN+rVV10 relaxation of a molecule in our DFT code, with the learned potential PET-MAD choosing the steps, 2 runs (5 to 9 atoms): 16 to 21 s each on 8 vCPUs (AMD EPYC, Intel Xeon).", "r²SCAN+rVV10 single point of a molecule in our DFT code, with a search for lower electronic states, 2 runs (5 to 9 atoms): 17 to 28 s each on 8 vCPUs (AMD EPYC, Intel Xeon).", "r²SCAN+rVV10 search for saddles and their ends in our DFT code, with the learned potential PET-MAD choosing the steps (81 atoms): 1,377 s on 16 vCPUs (AMD EPYC 9755).", "rev-vdW-DF2 single point of a molecule in our DFT code, with a search for lower electronic states, 2 runs (5 to 9 atoms): 14 to 94 s each on 8 vCPUs (Intel Xeon).", "RPBE single point of a molecule in our DFT code, with a search for lower electronic states, 2 runs (5 to 9 atoms): 22 to 56 s each on 8 vCPUs (Intel Xeon).", "HSE06-D3(BJ) single point of a molecule in our DFT code, with a search for lower electronic states, 2 runs (5 to 9 atoms): 39 to 121 s each on 8 vCPUs (Intel Xeon).", "ωB97M-V single point of a molecule in our DFT code, with a search for lower electronic states, 2 runs (5 to 9 atoms): 101 to 247 s each on 8 vCPUs (Intel Xeon).", "rev-vdW-DF2 single point in our DFT code, with a search for lower electronic states (72 atoms): 47 s on 16 vCPUs (AMD EPYC).", "RPBE single point in our DFT code, with a search for lower electronic states (72 atoms): 37 s on 16 vCPUs (AMD EPYC).", "HSE06-D3(BJ) single point in our DFT code, with a search for lower electronic states (72 atoms): 24 s on one H200.", "ωB97M-V single point in our DFT code, with a search for lower electronic states (72 atoms): 42 s on one H200.", "rev-vdW-DF2 single points on 4 structures in our DFT code, with a search for lower electronic states (81 atoms): 409 s on 16 vCPUs (Intel Xeon).", "RPBE single points on 4 structures in our DFT code, with a search for lower electronic states (81 atoms): 421 s on 16 vCPUs (Intel Xeon).", "HSE06-D3(BJ) single points on 4 structures in our DFT code, with a search for lower electronic states (81 atoms): 1,798 s on 16 vCPUs (AMD EPYC).", "ωB97M-V single points on 4 structures in our DFT code, with a search for lower electronic states (81 atoms): 10,891 s on 16 vCPUs (Intel Xeon).", "r²SCAN+rVV10 force constants by finite differences in our DFT code, 5 runs (72 to 81 atoms): 246 to 1,633 s each on 16 vCPUs (AMD EPYC, Intel Xeon).", "r²SCAN+rVV10 force constants by finite differences in our DFT code, 2 runs (5 to 9 atoms): 83 to 778 s each on 8 vCPUs (Intel Xeon)."]}